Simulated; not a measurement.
{"formula": "Mg2TeSe", "space_group": "I-42d", "property": "point defect", "of": {"defect": "F on Se's site"}, "method": {"name": "r²SCAN+rVV10 supercell at one k-point, searched from several starting structures in PBEsol, corrected for its size, and set against HSE06's band edges", "program": "VASP 6.6.1, with our DFT code for the band edges and the permittivity, and pydefect 0.10.1 for the correction", "known_error": "Twenty donors' levels were 0.15 eV from measured ones on average, but the seven deeper than 0.1 eV were 0.4 off and the worst 1.4; formation energies were 0.5 eV off for Schottky and Frenkel pairs, nearly all in halides, and a like calculation of neutral oxygen vacancies was 0.8 eV off."}, "notes": ["Charges from +1 to −1 were calculated, in a supercell of 48 atoms whose images lie 11.6 Å apart. There, at one mean-value k-point, away from Γ, VASP relaxed ten defect structures with PBEsol, and then, with r²SCAN+rVV10, the best at each charge that the defect held. A relaxation stops, often at its first step in the second functional, once it is predicted to gain under 4 meV more in the first or 8 meV in the second, and that gain is counted. One that runs out of steps may have up to 50 meV left. The size correction (after Kumagai and Oba) uses a static permittivity of 7.0 to 7.1 by axis.", "The remaining notes are on the crystal's structure and ground state.", "The gap in r²SCAN+rVV10 is typically 20 to 30% too narrow, by our tests.", "With spin–orbit coupling a gap in r²SCAN+rVV10 is usually too narrow, so it needn't be nearer the real one than the gap without."], "caution": "Some of these results are doubtful; see the notes after them.", "structure": {"cell": {"a": 6.189, "c": 12.314}, "sites": [["Mg", "8d", 0.2773, 0.25, 0.125], ["Te", "4a", 0, 0, 0], ["Se", "4b", 0, 0, 0.5]], "relaxed_in": "r²SCAN+rVV10", "starting_structure": "a calculated one from the Alexandria database"}, "values": {"host_band_gap_eV": 3.27, "stable_charges": [1, 0, -1], "transition_levels": [{"charges": "+1/0", "above_valence_band_eV": 2.3, "below_conduction_band_eV": 0.97}, {"charges": "0/-1", "above_valence_band_eV": 2.63, "below_conduction_band_eV": 0.64}], "formation_energy_with_fermi_level_at_valence_band_top_eV": {"+1": -0.46, "0": 1.84, "-1": 4.47}, "formation_energy_with_fermi_level_in_mid_gap_eV": 1.17, "growth_for_these_energies": {"favours_the_defect": "most", "chemical_potentials_from_elements_at_0_K_eV": {"F": -5.81, "Se": -2.95}, "in_equilibrium_with": ["the phases into which the crystal would decompose, in its place", "elemental Mg", "solid MgSe from the Materials Project", "solid MgF₂ from the Materials Project"]}, "unpaired_electrons": {"+1": 0, "0": 1, "-1": 0}, "capture_of_a_carrier": {"charge_before": 0, "captures": "hole", "zero_phonon_line_eV": 2.3, "relaxation_energy_eV": 1.21, "mean_phonon_energy_meV": 22, "huang_rhys_factor": 55.2, "classical_barrier_to_nonradiative_capture_eV": 0.25, "emission_peak_if_radiative_eV": 1.09, "emission_width_at_300_K_eV": 0.61}}, "ground_state": {"method": "r²SCAN+rVV10", "program": "our DFT code", "energy_above_hull_meV_per_atom": 22, "magnetic_order": "none"}, "notes_on_the_results": {"notes": ["Aligned by the mean electrostatic potential, HSE06's valence-band top lies 0.29 eV below r²SCAN+rVV10's, and its conduction-band bottom 0.01 eV below r²SCAN+rVV10's, whose gap is 2.98 eV with the supercell's settings. These values leave out spin–orbit coupling, which narrows the ground state's gap by 0.17 eV. Unless it is said below, a deep level stays put while those edges move, so its depth changes by that edge's shift.", "At a charge of +1, it has 2 Mg at 1.92 Å, where Se had 4 Mg at 2.58 Å (of which 2 Mg are now 3.95 to 4.04 Å away), and lies 1.0 Å off the site, and 2 Mg atoms have moved 0.7 Å away from the defect's site. At a charge of 0, with one unpaired electron and 60% of the atoms' spin on two Mg and two Te, it has 2 Mg at 1.92 Å, where Se had 4 Mg at 2.58 Å (of which 2 Mg are now 3.43 Å away), and lies 1.2 Å off the site. At a charge of −1, it has 2 Mg at 1.88 Å, where Se had 4 Mg at 2.58 Å (of which 2 Mg are now 3.48 to 3.61 Å away), and lies 1.7 Å off the site.", "These energies put the crystal 22 meV per atom above its competing phases of other formulas, which is within the functional's error, so it is taken as level with them, which narrows the chemical potentials' range or fixes them.", "At a charge of 0 the defect can capture a hole from the valence-band top, which frees 2.30 eV. The atoms then move, by 7.7 amu^½ Å in mass-weighted distance, and give 1.21 eV to phonons, so the emission peaks at 1.09 eV. Of that relaxation, 0.14 eV is the correction for the cell's size, mostly for the ions' polarisation beyond it. The motion and its forces are only those within the cell. By the forces that set off that motion, the phonons' mean energy is 22 meV, and so the Huang–Rhys factor is 55. That makes the band 0.38 eV wide at half its height in the cold, and 0.61 eV at 300 K. The two states' parabolas cross 0.25 eV up, which is the classical barrier to capture without light. Any error in HSE06's gap passes into these energies. Stiff modes rule the phonons' mean energy, so the Huang–Rhys factor is a lower bound. In our tests in GaN, this method's emission peaks were 0.15 to 0.9 eV too low.", "F₂ is taken as no richer than at 1000 K and 1 bar, and all else is at 0 K. With the Fermi level less than 0.46 eV above the valence-band top its energy is below zero, so it would form until it had pushed the Fermi level back.", "Only the nearest neighbours are listed, so longer bonds may be left out. HSE06 often makes so wide a gap too narrow, by a few tenths of an eV or, in the widest, by over 2 eV, so levels may lie further from one edge or both than is given, and one just inside the true gap may be missed. The edges' error also passes into the formation energies of charged states, and of those with a shallow or localised carrier.", "The remaining notes are on the crystal's structure and ground state.", "An estimate puts this formula's other structure higher. It rests on a stored DFT result in our DFT code's r²SCAN, shifted by a fit to the scale of our DFT code's r²SCAN+rVV10. Only the shift depends on a structure that a learned potential relaxed."]}, "run_times": {"this_property": ["Our DFT code, r²SCAN single point, 2 runs (8 atoms): 7 s (36 k-points) and 9 s (144 k-points) on 4 vCPUs (AMD EPYC).", "Our DFT code, r²SCAN single point with band energies, 3 runs (8 atoms): from 10 s (36 k-points, bands at 9 k-points) to 12 s (36 k-points, bands at 49 k-points) on 4 vCPUs (AMD EPYC), summing to 33 s.", "Our DFT code, HSE06 single point with band energies (8 atoms, 3×3×3 k-mesh, bands at 2 k-points): 22 s on 16 vCPUs (AMD EPYC).", "Our DFT code, r²SCAN DFPT Γ-point phonons, permittivity and Born charges with their ground state (8 atoms, 36 k-points, further k-points of its own for the field's response): 87 s on 4 vCPUs (AMD EPYC).", "pydefect, finite-size charge corrections, 10 runs: 2 to 3 s each on 4 vCPUs (AMD EPYC), summing to 23 s.", "Its runs, timed or not, include those on the perfect crystal, and any on an element, but not those behind its hull of competing phases."]}}